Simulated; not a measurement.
{"material": "amorphous Si₈₈B₁₂ oxynitride with 79% N", "family": "silicate glasses and oxynitrides", "design": {"base": "Si", "second": "B", "second_percent": 12, "third": null, "third_percent": 0, "fourth": null, "fourth_percent": 0, "nitrogen": 79}, "nominal_atomic_percent": {"B": 5.02, "N": 45.96, "O": 12.22, "Si": 36.81}, "method": "One cell of this glass, which learned potentials quenched from the melt and DFT then relaxed. One cell's values scatter about the glass's. Springs kept the hot anions from pairing. So fast a quench leaves more disorder than a real glass has, and the composition may really crystallise or unmix. VASP then calculated the cells in r²SCAN+rVV10 at one k-point, without spin. A cell counts as relaxed if no force is over 0.15 eV/Å. A learned potential proposes how the ions follow a strain or a field, and directions in which it slides are pinned. That can leave one cell's modulus a fifth too high. The moduli are Voigt's averages, an upper bound. Neighbours are counted within 1.32 times the cation's usual distance to its three nearest anions, and their means are over the cations. The mean bond length averages each kind of bond's median. The formation energy is from the elements' crystals and molecules, whose runs had their own cutoff and k-meshes, with no correction. The electrons' responses are plain r²SCAN's. The spectrum is of independent electrons on a finer mesh, with the empty bands raised by HSE06's shift. Tauc's line is fitted where α is 30,000 to 200,000 per cm, and no gap is given where it ends well below the cells' lowest transitions. The index is at 633 nm, from ε∞ in a finite field, with that spectrum's dispersion.", "check_against_measurements": {"summary": "Against measurements on dense films and bulk glasses of oxides and oxynitrides, this method's mean error, and its root-mean-square error in a change, were: density 1% low and 5% (45 cases); Young's modulus 18% low and 21% (29 cases); index 1% high and 3% (34 cases); dielectric constant κ 3% low and 37% (76 cases); Tauc gap 13% low and 23% (31 cases, and 1 with no value). Over amorphous materials of all sorts, they were 1% high and 2% for 50 bond lengths, and 1% high and 13% for 53 coordination numbers. No formation energy or thermal conductivity was compared.", "properties": {"density": {"bar": "met", "least_change_taken_as_resolved": "12%"}, "Young's modulus": {"bar": "missed, with an error in a change of 21% (23% among films), against a bar of 11% and 64% for predicting no change", "least_change_taken_as_resolved": "26%"}, "refractive index": {"bar": "missed, with an error in a change of 4.1% among films, against a bar of 3.5% and 19% for predicting no change", "least_change_taken_as_resolved": "7%"}, "dielectric constant κ": {"bar": "missed, with an error in a change of 37% (45% among films), against a bar of 15% and 90% for predicting no change", "least_change_taken_as_resolved": "57%"}, "Tauc gap": {"bar": "missed, with an error in a change of 23%, against a bar of 9% and 39% for predicting no change", "least_change_taken_as_resolved": "26%"}, "mean bond length": {"bar": "missed, with an error in a change of 2.7% among films, against a bar of 2% and 22% for predicting no change", "least_change_taken_as_resolved": "4%"}, "mean coordination number": {"bar": "missed, with an error in a change of 13% (15% among films), against a bar of 10% and 69% for predicting no change", "least_change_taken_as_resolved": "17%"}}}, "atoms_in_the_cell": {"B": 5, "N": 45, "O": 12, "Si": 36}, "density_g_per_cm3": 2.953, "youngs_modulus_gpa": 248.488, "mean_coordination": 3.927, "mean_bond_length_angstrom": 1.698, "formation_energy_ev_per_atom": -1.387, "static_dielectric_constant": 7.449, "refractive_index": 1.946, "tauc_gap_ev": 4.849, "bulk_modulus_gpa": 164.767, "shear_modulus_gpa": 99.503, "electronic_dielectric_constant": 3.692, "hse06_gap_between_levels_at_gamma_ev": 4.546, "failures": [], "structure_from_the_learned_potential": {"cubic_cell_side_angstrom": 10.204, "positions_angstrom": {"B": [[7.887, 6.01, 7.212], [2.77, 7.27, 2.097], [0.655, 0.808, 9.734], [0.226, 9.442, 7.808], [5.58, 5.117, 8.515]], "N": [[3.304, 6.739, 0.881], [5.612, 1.929, 7.722], [1.332, 3.861, 4.371], [2.859, 2.816, 2.553], [9.373, 5.841, 9.266], [7.972, 9.748, 5.053], [0.301, 8.535, 4.813], [5.141, 4.217, 1.649], [1.985, 6.248, 8.864], [7.885, 3.124, 1.449], [8.378, 7.243, 6.558], [1.982, 6.678, 3.215], [9.234, 9.828, 7.168], [3.244, 8.695, 1.91], [8.481, 2.808, 9.046], [6.112, 3.95, 9.438], [9.256, 9.383, 2.475], [6.587, 9.482, 7.616], [9.474, 5.418, 2.812], [5.352, 9.292, 0.195], [2.723, 9.032, 4.486], [1.5, 0.364, 2.69], [7.322, 5.957, 0.919], [4.312, 4.495, 4.336], [1.083, 0.206, 8.488], [3.912, 10.143, 6.853], [7.391, 7.634, 3.436], [1.475, 1.792, 0.222], [8.601, 4.683, 6.987], [8.007, 8.399, 9.935], [3.015, 2.006, 8.267], [8.809, 3.285, 4.373], [0.61, 7.994, 7.698], [0.752, 6.199, 5.403], [3.015, 7.472, 6.323], [5.327, 8.812, 4.874], [4.682, 4.465, 7.302], [6.972, 0.997, 10.061], [3.011, 3.946, 10.201], [6.861, 6.114, 8.249], [3.101, 8.817, 8.993], [9.584, 0.527, 0.179], [6.541, 0.111, 2.688], [7.008, 4.972, 3.254], [0.069, 1.067, 4.773]], "O": [[4.644, 1.664, 0.94], [0.311, 8.036, 0.278], [3.407, 2.606, 5.706], [0.731, 3.677, 8.532], [5.865, 6.315, 5.542], [4.671, 5.978, 9.193], [6.508, 3.771, 5.604], [8.329, 2.029, 6.497], [0.099, 2.523, 2.469], [5.001, 6.666, 3.096], [5.86, 1.061, 5.37], [4.156, 0.684, 3.403]], "Si": [[3.835, 8.375, 0.329], [3.932, 3.133, 1.255], [6.725, 2.501, 8.856], [5.293, 5.055, 3.069], [5.528, 0.16, 4.079], [0.753, 5.496, 3.824], [2.962, 9.835, 3.07], [9.014, 0.717, 5.854], [9.337, 9.108, 0.724], [7.82, 9.277, 3.362], [8.486, 1.882, 0.297], [0.461, 6.93, 9.238], [7.872, 8.886, 6.605], [8.368, 3.968, 2.909], [7.935, 6.261, 2.567], [2.845, 0.245, 8.205], [6.74, 9.456, 9.362], [3.01, 3.39, 4.268], [2.0, 2.943, 9.275], [5.774, 0.507, 1.125], [4.142, 2.821, 7.212], [8.05, 3.511, 5.866], [1.838, 7.558, 4.745], [0.281, 9.874, 3.712], [7.804, 6.616, 9.624], [3.249, 5.602, 9.869], [6.65, 4.327, 0.814], [5.898, 7.343, 4.267], [5.55, 0.483, 6.878], [10.024, 7.426, 6.035], [1.507, 1.889, 1.937], [9.377, 4.213, 8.479], [3.803, 8.852, 5.737], [0.143, 2.657, 4.132], [2.431, 7.596, 7.897], [5.261, 4.807, 5.751]]}}, "structure_relaxed_by_dft": {"cubic_cell_side_angstrom": 10.2, "positions_angstrom": {"B": [[7.885, 6.01, 7.201], [2.78, 7.261, 2.1], [0.649, 0.812, 9.719], [0.219, 9.436, 7.813], [5.578, 5.119, 8.513]], "N": [[3.315, 6.734, 0.881], [5.602, 1.925, 7.729], [1.333, 3.857, 4.37], [2.851, 2.822, 2.549], [9.371, 5.837, 9.272], [7.976, 9.754, 5.045], [0.322, 8.538, 4.826], [5.141, 4.212, 1.652], [1.984, 6.233, 8.861], [7.878, 3.118, 1.461], [8.372, 7.239, 6.543], [1.991, 6.663, 3.212], [9.234, 9.813, 7.16], [3.246, 8.693, 1.903], [8.477, 2.815, 9.06], [6.112, 3.951, 9.434], [9.266, 9.369, 2.476], [6.583, 9.481, 7.612], [9.466, 5.418, 2.818], [5.353, 9.279, 0.191], [2.731, 9.018, 4.469], [1.5, 0.37, 2.69], [7.314, 5.964, 0.916], [4.307, 4.49, 4.335], [1.08, 0.205, 8.475], [3.911, 10.143, 6.843], [7.389, 7.635, 3.439], [1.463, 1.797, 0.219], [8.603, 4.683, 6.991], [8.013, 8.401, 9.927], [3.005, 1.998, 8.261], [8.801, 3.281, 4.378], [0.608, 7.981, 7.704], [0.751, 6.19, 5.394], [3.005, 7.476, 6.318], [5.331, 8.822, 4.869], [4.664, 4.461, 7.302], [6.973, 0.99, 10.058], [3.014, 3.943, 10.197], [6.866, 6.113, 8.242], [3.101, 8.811, 8.986], [9.583, 0.527, 0.178], [6.548, 0.122, 2.682], [7.003, 4.973, 3.245], [0.075, 1.068, 4.786]], "O": [[4.641, 1.657, 0.935], [0.321, 8.032, 0.275], [3.401, 2.599, 5.703], [0.733, 3.683, 8.527], [5.847, 6.32, 5.539], [4.672, 5.985, 9.183], [6.506, 3.783, 5.612], [8.329, 2.033, 6.508], [0.089, 2.517, 2.483], [4.994, 6.669, 3.093], [5.869, 1.072, 5.362], [4.154, 0.69, 3.403]], "Si": [[3.832, 8.37, 0.325], [3.932, 3.129, 1.255], [6.723, 2.502, 8.852], [5.289, 5.056, 3.069], [5.534, 0.174, 4.071], [0.758, 5.491, 3.816], [2.961, 9.835, 3.061], [9.012, 0.72, 5.861], [9.342, 9.103, 0.725], [7.826, 9.277, 3.361], [8.485, 1.884, 0.312], [0.462, 6.924, 9.232], [7.862, 8.883, 6.596], [8.366, 3.962, 2.913], [7.928, 6.265, 2.56], [2.846, 0.242, 8.197], [6.742, 9.449, 9.354], [3.007, 3.387, 4.266], [1.996, 2.944, 9.271], [5.772, 0.501, 1.122], [4.131, 2.817, 7.21], [8.047, 3.515, 5.87], [1.848, 7.548, 4.752], [0.288, 9.873, 3.723], [7.796, 6.619, 9.621], [3.252, 5.6, 9.864], [6.651, 4.329, 0.816], [5.893, 7.349, 4.265], [5.549, 0.488, 6.87], [10.023, 7.42, 6.033], [1.499, 1.893, 1.934], [9.372, 4.212, 8.482], [3.802, 8.853, 5.728], [0.142, 2.656, 4.149], [2.43, 7.581, 7.897], [5.248, 4.808, 5.755]]}}, "run_times": ["melt and quench on the learned potential PET-MAD-S 1.6 (with VASP's single points, to correct its pressure), 6 runs (98 atoms): 4,771 to 10,368 s each on 4 vCPUs (AMD EPYC, Intel Xeon).", "r²SCAN+rVV10 relaxation in VASP, 6 runs (98 atoms): 170 to 352 s each on 16 vCPUs (AMD EPYC, Intel Xeon).", "r²SCAN response to a field in VASP, 4 runs (98 atoms): 615 to 1,773 s each on 16 vCPUs (AMD EPYC, Intel Xeon).", "r²SCAN+rVV10 force constants in VASP, 4 runs (98 atoms): 385 to 638 s each on 16 vCPUs (AMD EPYC, Intel Xeon).", "r²SCAN+rVV10 elastic constants in VASP, 6 runs (98 atoms): 385 to 1,009 s each on 16 vCPUs (AMD EPYC, Intel Xeon).", "HSE06 levels in VASP, 4 runs (98 atoms): 88 to 160 s each on 16 vCPUs (AMD EPYC).", "r²SCAN optical spectrum in VASP, 4 runs (98 atoms): 206 to 842 s each on 16 vCPUs (AMD EPYC, Intel Xeon)."]}